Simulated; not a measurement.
{"material": "amorphous SiO₂/largely crystalline HfO₂ with an oxide layer of 50% Al and 50% Ta, at 10.9×10¹⁴ cations/cm²", "family": "thinner and thicker dipole layers between amorphous silica and largely crystalline hafnia", "design": {"dopant": "Ta", "codopant": "Al", "share": 50, "cations": 12}, "added_cations_1e14_per_cm2": {"Al": 5.44, "Ta": 5.44}, "method": "Learned potentials made this structure. NEP89 quenched the two films, and PET-MAD relaxed them, and then, with every mass set to 25 u, melted the middle of the stack at 5000 K, held it at 3200 K for 4.5 ps, cooled it to 1400 K in 9 ps and then to 100 K, and relaxed it. r²SCAN at 500 eV (PAW, Γ point, dipole correction) then relaxed it for up to 12 steps, towards 0.12 eV/Å. Atoms tagged 0 stayed where the potentials put them, and those tagged 2 moved as one body. The undoped stacks' and crystalline oxides' values were calculated beforehand in the DFT code, with the same PAW files. A threshold shift is the vacuum step of a blank, which is the same stack with a layer of HfO₂, less this stack's. The blank's layer has as many cations as this one. What HSE06 adds to the blank is taken from a blank with eight. No cell was tested for whether bonds still join the silica to the hafnia.", "check_against_measurements": "At this dose the method failed its check. With La, Al and Y, mean shifts from the blank were 0.37 V off, where predicting no shift gives 0.29, though the three came out in the measured order. From the stack with no layer, which wasn't the check's zero, they were 0.20 V off. The measured values were interpolated or scaled from other doses, and the other elements and quantities are unchecked at this one. Measured with Al alone, in other stacks: +40 mV for each 10¹⁴/cm² (Suarez-Segovia et al., IEEE Electron Device Letters), and +0.12 V for 0.56 nm of its oxide (Zheng et al., IEEE Transactions on Electron Devices, 2022). Measured with Ta alone, in other stacks: about +0.1 V from a cap of unknown dose (Sato et al., VLSI Symposium 2008).", "limits": "There is no silicon channel, gate metal or fixed charge, and the layer was put at the interface by hand. The potentials have no explicit long-range electrostatics. PET-MAD's energies favour large dipoles more than r²SCAN's do, so it probably exaggerates differences between layers. The slab's free faces can set its gap. The melt's height is fixed by an assumed volume for each oxide, which the added thickness mostly repeats.", "note": "This is one small glass. Its step scatters from glass to glass by 0.6 to 1.2 V, depending on the layer, so only the mean of many is a prediction. A state's shares are as the DFT code divides it among the atoms, and another division would give other shares.", "zero_of_the_shifts": "The blank only adds HfO₂ to HfO₂, which should shift nothing, yet its vacuum step lies 0.41 ± 0.05 V from that of the stack with no layer, for an unknown cause. So the zero of these shifts is unsure by about that much, and those from the blank were mostly more negative than the measured ones.", "threshold_shift_of_all_cells_V": {"mean": 0.024, "standard_error": 0.073, "cells": 128, "mean_from_the_stack_with_no_layer": 0.434}, "r2SCAN": {"vacuum_step_hafnia_less_silica_eV": -1.132, "slab_gap_eV": 3.648, "highest_filled_state_shares": {"O": 0.93, "Si": 0.0, "Hf": 0.05, "Al": 0.01, "Ta": 0.01}, "lowest_empty_state_shares": {"O": 0.35, "Si": 0.0, "Hf": 0.12, "Al": 0.01, "Ta": 0.52}, "threshold_shift_V": -0.727, "largest_force_left_eV_per_angstrom": 0.09, "dopants": {"Al": {"effective_coordination_number": 4.13, "oxygen_bond_angstrom": 1.799, "share_of_its_oxygens_on_Si": 0.2, "share_of_its_oxygens_on_Hf": 0.56}, "Ta": {"effective_coordination_number": 4.7, "oxygen_bond_angstrom": 1.916, "share_of_its_oxygens_on_Si": 0.04, "share_of_its_oxygens_on_Hf": 0.65}}, "Si_O_Si_bridges": 45, "oxygens_on_one_Si": 6, "O_O_bonds": 0}, "structure_from_the_learned_potentials": {"cell_angstrom": [10.5, 10.5, 30.0], "elements": "O Si O O O O Si O O O Si O O Si O O Si Si Si O O Si O O O Si Si O Si O O O Si O O Si Si O O Si O Si O Si O O O O Si Si O O Si O O Si O O Si O O O O O O O Si O O O Si O O O Hf O O O O O Hf O O Hf O O Hf O O O Hf O O O Hf O O O Hf O Hf O O O O O O O O O O O Hf O O Hf Hf Hf O O Hf O O Hf Hf Hf Hf Hf Hf Hf O O O Hf Hf Hf O O O O O O Hf O O Al Ta Ta O O O O O O Ta O O Al O Al O O Ta O O O O O Al O O Al O O O O Al O Ta Ta", "tags": "010010001011001101110100101100110100100110001000000100100001011101101111112212221112112212212112212111222112122222112122222121222111111121111212111111111111111111111111111111111111", "positions_angstrom": [[7.891, 5.193, 6.167], [9.335, 1.824, 10.169], [6.822, 0.282, 7.897], [1.609, 0.13, 7.848], [1.776, 1.5, 10.143], [0.536, 1.276, 5.726], [8.693, 3.921, 6.832], [8.406, 7.182, 7.869], [0.893, 9.048, 11.389], [0.491, 7.145, 7.761], [8.891, 4.682, 9.927], [7.793, 1.778, 9.708], [2.058, 3.404, 5.218], [9.74, 7.282, 8.807], [9.721, 6.104, 9.96], [6.99, 8.829, 9.774], [4.563, 2.6, 8.106], [1.263, 6.714, 13.849], [3.705, 3.981, 10.621], [7.36, 4.948, 10.351], [5.439, 8.671, 7.6], [9.881, 9.417, 10.935], [3.94, 5.146, 5.079], [1.858, 6.798, 5.488], [4.991, 4.687, 11.329], [4.308, 0.776, 5.777], [6.012, 5.773, 10.67], [10.363, 7.461, 13.826], [6.03, 9.64, 8.751], [7.02, 7.79, 5.694], [2.109, 7.019, 12.467], [4.053, 2.738, 9.642], [7.302, 1.797, 8.163], [9.8, 8.767, 9.447], [4.41, 7.724, 5.333], [0.564, 7.515, 6.165], [7.099, 8.475, 11.354], [9.622, 7.086, 5.537], [4.414, 2.258, 5.029], [4.565, 10.133, 11.358], [3.685, 0.432, 16.491], [1.221, 1.483, 8.65], [6.127, 2.892, 8.204], [3.434, 6.524, 5.815], [7.378, 8.017, 14.025], [3.928, 3.719, 7.151], [5.436, 10.142, 5.42], [4.317, 1.161, 7.369], [8.194, 6.815, 6.288], [3.628, 3.622, 5.562], [8.135, 2.38, 6.879], [2.929, 5.034, 9.678], [0.884, 2.815, 6.147], [3.536, 6.479, 7.424], [10.104, 1.54, 8.785], [1.424, 10.497, 6.226], [8.848, 4.271, 8.392], [2.868, 0.084, 5.489], [5.616, 8.594, 5.984], [9.548, 3.379, 10.716], [0.703, 9.109, 5.907], [6.52, 6.99, 11.608], [8.819, 0.716, 14.599], [3.53, 8.954, 11.651], [10.112, 3.799, 6.058], [4.929, 10.27, 9.78], [3.522, 6.414, 9.041], [1.507, 2.741, 7.663], [5.112, 6.449, 9.481], [8.634, 8.756, 11.754], [2.224, 8.108, 11.285], [2.577, 7.526, 9.792], [2.972, 8.677, 17.617], [6.703, 6.16, 21.336], [10.104, 0.617, 23.442], [8.357, 10.001, 23.155], [2.927, 8.378, 20.267], [6.605, 9.679, 24.967], [8.355, 7.277, 22.963], [8.352, 2.027, 22.956], [9.987, 4.787, 19.399], [5.739, 2.307, 15.943], [5.794, 5.142, 18.942], [4.854, 8.531, 24.544], [10.118, 5.926, 21.272], [6.541, 0.64, 21.225], [1.353, 8.533, 24.548], [1.353, 4.754, 23.158], [3.997, 5.188, 14.31], [4.853, 10.002, 23.152], [8.353, 3.278, 24.542], [8.51, 3.626, 19.79], [8.354, 4.752, 23.155], [10.123, 1.041, 21.288], [8.498, 7.274, 20.911], [3.105, 1.986, 24.911], [3.108, 7.237, 24.92], [10.398, 8.442, 20.898], [6.604, 5.866, 23.446], [6.167, 3.292, 21.181], [10.042, 10.008, 19.717], [3.178, 5.816, 21.288], [4.852, 4.754, 23.156], [6.6, 7.238, 24.915], [6.603, 1.986, 24.909], [1.153, 6.295, 19.038], [4.61, 8.039, 14.567], [4.85, 7.278, 22.96], [2.956, 1.175, 21.308], [4.852, 2.027, 22.955], [10.1, 1.985, 24.914], [1.353, 10.002, 23.155], [3.103, 0.617, 23.44], [1.35, 7.28, 22.965], [1.306, 5.109, 13.909], [8.017, 2.09, 20.818], [8.355, 8.53, 24.546], [2.459, 4.03, 18.415], [3.102, 9.679, 24.968], [1.35, 2.03, 22.958], [4.852, 3.278, 24.541], [10.105, 9.677, 24.971], [10.101, 7.235, 24.924], [1.608, 7.158, 20.887], [10.103, 5.868, 23.449], [1.953, 0.07, 17.571], [1.352, 3.28, 24.544], [6.606, 0.615, 23.44], [3.102, 5.868, 23.448], [6.708, 10.232, 19.096], [0.912, 0.315, 15.906], [7.838, 7.689, 16.763], [6.234, 1.939, 18.976], [6.351, 3.479, 17.686], [5.115, 4.962, 20.786], [4.774, 1.752, 20.662], [6.603, 4.426, 24.969], [5.456, 6.35, 16.611], [3.822, 3.467, 19.874], [1.202, 0.708, 19.346], [0.516, 9.049, 18.104], [10.103, 4.426, 24.971], [8.792, 7.052, 15.002], [3.102, 4.426, 24.971], [9.644, 0.532, 11.106], [5.971, 8.973, 14.007], [7.256, 0.986, 15.714], [0.115, 1.345, 14.577], [8.079, 8.964, 19.938], [10.443, 4.321, 17.56], [4.653, 10.46, 19.386], [8.737, 5.154, 14.96], [8.059, 2.589, 16.601], [5.76, 8.162, 18.786], [3.788, 2.217, 16.115], [4.281, 3.694, 17.304], [6.079, 0.112, 14.565], [1.306, 1.827, 20.879], [10.355, 2.976, 15.239], [4.092, 8.79, 19.057], [1.094, 3.452, 19.972], [3.944, 0.945, 11.989], [6.906, 6.648, 17.905], [8.513, 6.351, 19.157], [7.672, 4.936, 17.254], [5.965, 9.484, 12.128], [2.911, 2.687, 14.562], [2.245, 2.308, 17.426], [2.71, 4.165, 13.626], [1.095, 1.376, 12.976], [8.52, 0.805, 19.307], [2.349, 1.647, 11.775], [10.334, 6.979, 16.52], [2.81, 3.456, 11.915], [2.744, 5.818, 17.158], [7.132, 10.353, 17.137], [9.192, 4.035, 16.252], [2.087, 7.304, 15.238], [1.379, 7.313, 17.333], [3.986, 6.573, 15.51]]}, "structure_after_r2SCAN": {"cell_angstrom": [10.5, 10.5, 30.0], "elements": "O Si O O O O Si O O O Si O O Si O O Si Si Si O O Si O O O Si Si O Si O O O Si O O Si Si O O Si O Si O Si O O O O Si Si O O Si O O Si O O Si O O O O O O O Si O O O Si O O O Hf O O O O O Hf O O Hf O O Hf O O O Hf O O O Hf O O O Hf O Hf O O O O O O O O O O O Hf O O Hf Hf Hf O O Hf O O Hf Hf Hf Hf Hf Hf Hf O O O Hf Hf Hf O O O O O O Hf O O Al Ta Ta O O O O O O Ta O O Al O Al O O Ta O O O O O Al O O Al O O O O Al O Ta Ta", "tags": "010010001011001101110100101100110100100110001000000100100001011101101111112212221112112212212112212111222112122222112122222121222111111121111212111111111111111111111111111111111111", "positions_angstrom": [[7.891, 5.193, 6.167], [9.335, 1.836, 10.173], [6.822, 0.282, 7.897], [1.609, 0.13, 7.848], [1.813, 1.506, 10.124], [0.536, 1.276, 5.726], [8.693, 3.921, 6.832], [8.406, 7.182, 7.869], [0.927, 9.067, 11.338], [0.491, 7.145, 7.761], [8.908, 4.689, 9.927], [7.797, 1.788, 9.706], [2.058, 3.404, 5.218], [9.74, 7.282, 8.807], [9.742, 6.108, 9.955], [7.004, 8.843, 9.77], [4.563, 2.6, 8.106], [1.35, 6.749, 13.775], [3.727, 4.032, 10.603], [7.382, 4.97, 10.347], [5.439, 8.671, 7.6], [9.91, 9.428, 10.904], [3.94, 5.146, 5.079], [1.858, 6.798, 5.488], [5.014, 4.721, 11.316], [4.308, 0.776, 5.777], [6.039, 5.797, 10.652], [10.453, 7.502, 13.715], [6.03, 9.64, 8.751], [7.02, 7.79, 5.694], [2.194, 7.036, 12.39], [4.056, 2.78, 9.635], [7.302, 1.797, 8.163], [9.806, 8.777, 9.418], [4.41, 7.724, 5.333], [0.564, 7.515, 6.165], [7.129, 8.495, 11.354], [9.622, 7.086, 5.537], [4.414, 2.258, 5.029], [4.613, 10.188, 11.352], [3.842, 0.468, 16.401], [1.221, 1.483, 8.65], [6.127, 2.892, 8.204], [3.434, 6.524, 5.815], [7.443, 8.061, 13.926], [3.928, 3.719, 7.151], [5.436, 10.142, 5.42], [4.317, 1.161, 7.369], [8.194, 6.815, 6.288], [3.628, 3.622, 5.562], [8.135, 2.38, 6.879], [2.936, 5.096, 9.689], [0.884, 2.815, 6.147], [3.536, 6.479, 7.424], [10.108, 1.551, 8.791], [1.424, 10.497, 6.226], [8.848, 4.271, 8.392], [2.868, 0.084, 5.489], [5.616, 8.594, 5.984], [9.552, 3.387, 10.722], [0.703, 9.109, 5.907], [6.518, 7.019, 11.591], [8.937, 0.713, 14.496], [3.543, 9.052, 11.675], [10.112, 3.799, 6.058], [4.933, 10.287, 9.763], [3.56, 6.452, 9.031], [1.507, 2.741, 7.663], [5.154, 6.448, 9.442], [8.676, 8.748, 11.72], [2.282, 8.169, 11.251], [2.671, 7.615, 9.76], [3.117, 8.677, 17.469], [6.843, 6.177, 21.198], [10.24, 0.632, 23.304], [8.492, 10.016, 23.017], [3.046, 8.417, 20.126], [6.74, 9.694, 24.828], [8.491, 7.292, 22.825], [8.488, 2.042, 22.817], [10.119, 4.808, 19.264], [5.881, 2.358, 15.846], [5.935, 5.164, 18.825], [4.989, 8.546, 24.406], [10.249, 5.941, 21.133], [6.669, 0.656, 21.089], [1.489, 8.548, 24.409], [1.489, 4.77, 23.019], [4.086, 5.233, 14.237], [4.989, 10.017, 23.014], [8.489, 3.293, 24.403], [8.65, 3.633, 19.621], [8.49, 4.767, 23.017], [10.275, 1.055, 21.151], [8.643, 7.304, 20.779], [3.241, 2.001, 24.773], [3.244, 7.252, 24.782], [10.53, 8.466, 20.754], [6.74, 5.881, 23.308], [6.314, 3.313, 21.05], [10.178, 10.047, 19.597], [3.305, 5.838, 21.143], [4.987, 4.769, 23.018], [6.736, 7.253, 24.776], [6.739, 2.001, 24.771], [1.269, 6.324, 18.909], [4.683, 8.1, 14.512], [4.986, 7.294, 22.822], [3.086, 1.19, 21.173], [4.987, 2.043, 22.817], [10.236, 2.0, 24.776], [1.489, 10.018, 23.016], [3.239, 0.632, 23.302], [1.486, 7.296, 22.827], [1.381, 5.147, 13.861], [8.124, 2.126, 20.68], [8.491, 8.546, 24.408], [2.612, 4.061, 18.306], [3.238, 9.694, 24.829], [1.486, 2.045, 22.819], [4.988, 3.293, 24.403], [10.241, 9.692, 24.832], [10.237, 7.25, 24.785], [1.745, 7.181, 20.749], [10.239, 5.883, 23.311], [2.113, 0.103, 17.459], [1.488, 3.296, 24.405], [6.741, 0.63, 23.301], [3.238, 5.884, 23.31], [6.843, 10.255, 18.978], [1.033, 0.338, 15.828], [7.948, 7.711, 16.642], [6.378, 1.959, 18.866], [6.494, 3.506, 17.582], [5.256, 4.986, 20.668], [4.9, 1.768, 20.536], [6.739, 4.442, 24.831], [5.575, 6.378, 16.512], [3.966, 3.483, 19.767], [1.35, 0.735, 19.224], [0.669, 9.084, 17.978], [10.239, 4.441, 24.833], [8.882, 7.084, 14.882], [3.237, 4.442, 24.833], [9.651, 0.536, 11.096], [6.044, 9.026, 13.976], [7.38, 1.025, 15.606], [0.22, 1.355, 14.499], [8.213, 8.98, 19.8], [10.565, 4.374, 17.419], [4.769, 10.488, 19.242], [8.86, 5.19, 14.818], [8.202, 2.618, 16.484], [5.885, 8.183, 18.669], [3.93, 2.25, 16.009], [4.42, 3.725, 17.2], [6.167, 0.176, 14.478], [1.445, 1.848, 20.751], [10.481, 3.003, 15.126], [4.217, 8.814, 18.918], [1.235, 3.476, 19.844], [4.039, 1.031, 11.963], [7.036, 6.678, 17.806], [8.646, 6.375, 19.026], [7.786, 4.971, 17.108], [6.008, 9.529, 12.1], [3.004, 2.718, 14.478], [2.392, 2.341, 17.318], [2.787, 4.211, 13.581], [1.178, 1.364, 12.9], [8.647, 0.825, 19.192], [2.429, 1.688, 11.732], [10.424, 7.036, 16.396], [2.834, 3.498, 11.882], [2.864, 5.85, 17.054], [7.284, 10.379, 17.019], [9.314, 4.077, 16.119], [2.172, 7.345, 15.15], [1.469, 7.354, 17.218], [4.085, 6.613, 15.447]]}, "run_times": ["melt and quench of 2 cells with the learned potential PET-MAD, 64 runs (180 atoms): 3,320 to 6,117 s each on 4 vCPUs (AMD EPYC, Intel Xeon).", "r²SCAN relaxation, 128 runs (180 atoms): 128 to 906 s each on 16 vCPUs (AMD EPYC, Intel Xeon).", "HSE06 single point, 4 runs (180 atoms): 454 to 671 s each on 16 vCPUs (AMD EPYC)."]}